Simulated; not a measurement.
{"formula": "CaCoF5", "space_group": "Cm", "property": "band gap", "method": {"name": "HSE06, without phonons or spin–orbit coupling", "program": "dft", "known_error": "In our tests on 44 magnetic insulators of 3d metals, HSE06 missed the measured gap, mostly an edge of absorption, by 0.7 eV on average, and was usually too wide."}, "notes": ["Whether the gap is direct is judged in the zone of the magnetic cell, which is twice as large as the crystal's primitive cell and folds its bands.", "Excitations within a partly filled d shell can absorb light far below this gap.", "The remaining notes are on the crystal's structure and ground state.", "r²SCAN+U can choose the wrong magnetic order, or give one to a crystal that really has none."], "values": {"band_gap_eV": 4.33, "gap_type": "indirect, but nearly direct", "least_direct_gap_eV": 4.34, "sizes_of_the_largest_moments_within_atomic_spheres_μB": {"Co": 3.14, "F": 0.17}}, "structure": {"cell": {"a": 9.187, "b": 3.872, "c": 5.241, "beta": 91.37}, "sites": [["Ca", "2a", 0, 0, 0], ["Co", "2a", 0.3228, 0, 0.5355], ["F", "2a", 0.1539, 0, 0.353], ["F", "2a", 0.2233, 0, 0.8527], ["F", "2a", 0.4374, 0, 0.2284], ["F", "2a", 0.4961, 0, 0.7427], ["F", "2a", 0.8455, 0, 0.5594]], "relaxed_in": "r²SCAN+U (U = 2.3 eV on Co)", "starting_structure": "a calculated one from the Open Quantum Materials Database"}, "ground_state": {"method": "r²SCAN+U", "program": "dft", "energy_above_hull_meV_per_atom": 55, "band_gap_eV": 2.69, "magnetic_order": "antiferromagnetic"}, "notes_on_the_results": {"notes": ["The remaining notes are on the crystal's structure and ground state.", "The crystal lies 55 meV per atom above another structure of this formula, one from OQMD in space group C2/c."]}, "run_times": {"this_property": ["HSE06 single point with band energies (14 atoms, 45 k-points, bands at 9 k-points, spin-polarised): 83 s on 16 vCPUs (Intel Xeon)."]}}